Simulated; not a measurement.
{"material": "amorphous Si₆₄Al₂₅B₆P₅ oxide", "family": "silicate glasses and oxynitrides", "design": {"base": "Si", "second": "Al", "second_percent": 25, "third": "B", "third_percent": 6, "fourth": "P", "fourth_percent": 5, "nitrogen": 0}, "nominal_atomic_percent": {"Al": 8.71, "B": 2.09, "O": 65.16, "P": 1.74, "Si": 22.3}, "method": "One cell of this glass, which learned potentials quenched from the melt and DFT then relaxed. One cell's values scatter about the glass's. Springs kept the hot anions from pairing. So fast a quench leaves more disorder than a real glass has, and the composition may really crystallise or unmix. VASP then calculated the cells in r²SCAN+rVV10 at one k-point, without spin. A cell counts as relaxed if no force is over 0.15 eV/Å. A learned potential proposes how the ions follow a strain or a field, and directions in which it slides are pinned. That can leave one cell's modulus a fifth too high. The moduli are Voigt's averages, an upper bound. Neighbours are counted within 1.32 times the cation's usual distance to its three nearest anions, and their means are over the cations. The mean bond length averages each kind of bond's median. The formation energy is from the elements' crystals and molecules, whose runs had their own cutoff and k-meshes, with no correction. The electrons' responses are plain r²SCAN's. The spectrum is of independent electrons on a finer mesh, with the empty bands raised by HSE06's shift. Tauc's line is fitted where α is 30,000 to 200,000 per cm, and no gap is given where it ends well below the cells' lowest transitions. The index is at 633 nm, from ε∞ in a finite field, with that spectrum's dispersion.", "check_against_measurements": {"summary": "Against measurements on dense films and bulk glasses of oxides and oxynitrides, this method's mean error, and its root-mean-square error in a change, were: density 1% low and 5% (45 cases); Young's modulus 18% low and 21% (29 cases); index 1% high and 3% (34 cases); dielectric constant κ 3% low and 37% (76 cases); Tauc gap 13% low and 23% (31 cases, and 1 with no value). Over amorphous materials of all sorts, they were 1% high and 2% for 50 bond lengths, and 1% high and 13% for 53 coordination numbers. No formation energy or thermal conductivity was compared.", "properties": {"density": {"bar": "met", "least_change_taken_as_resolved": "12%"}, "Young's modulus": {"bar": "missed, with an error in a change of 21% (23% among films), against a bar of 11% and 64% for predicting no change", "least_change_taken_as_resolved": "26%"}, "refractive index": {"bar": "missed, with an error in a change of 4.1% among films, against a bar of 3.5% and 19% for predicting no change", "least_change_taken_as_resolved": "7%"}, "dielectric constant κ": {"bar": "missed, with an error in a change of 37% (45% among films), against a bar of 15% and 90% for predicting no change", "least_change_taken_as_resolved": "57%"}, "Tauc gap": {"bar": "missed, with an error in a change of 23%, against a bar of 9% and 39% for predicting no change", "least_change_taken_as_resolved": "26%"}, "mean bond length": {"bar": "missed, with an error in a change of 2.7% among films, against a bar of 2% and 22% for predicting no change", "least_change_taken_as_resolved": "4%"}, "mean coordination number": {"bar": "missed, with an error in a change of 13% (15% among films), against a bar of 10% and 69% for predicting no change", "least_change_taken_as_resolved": "17%"}}}, "atoms_in_the_cell": {"Al": 9, "B": 2, "O": 65, "P": 1, "Si": 23}, "density_g_per_cm3": 2.298, "youngs_modulus_gpa": 81.466, "mean_coordination": 4.0, "mean_bond_length_angstrom": 1.642, "formation_energy_ev_per_atom": -2.941, "bulk_modulus_gpa": 53.549, "shear_modulus_gpa": 32.68, "failures": [], "structure_from_the_learned_potential": {"cubic_cell_side_angstrom": 11.283, "positions_angstrom": {"Al": [[4.958, 9.663, 8.613], [3.732, 3.656, 7.915], [4.23, 9.348, 6.149], [5.149, 1.054, 6.889], [9.792, 4.15, 6.304], [8.44, 6.52, 4.371], [0.033, 7.6, 5.76], [2.597, 3.271, 2.627], [11.174, 11.167, 6.743]], "B": [[8.697, 3.547, 0.065], [1.742, 4.323, 9.864]], "O": [[4.715, 7.937, 1.187], [4.552, 8.156, 7.651], [8.144, 9.602, 5.674], [9.184, 4.677, 0.628], [4.217, 3.528, 3.557], [8.833, 9.983, 10.071], [6.652, 8.562, 10.961], [9.136, 10.434, 1.318], [2.821, 3.418, 9.735], [9.822, 7.798, 4.726], [2.168, 2.656, 4.286], [1.594, 4.639, 2.385], [1.139, 4.486, 11.064], [2.869, 8.804, 5.275], [7.101, 6.193, 0.247], [6.626, 10.072, 8.592], [3.17, 7.17, 3.047], [8.304, 6.03, 2.716], [11.279, 6.817, 7.276], [5.633, 6.742, 9.627], [8.408, 0.796, 8.669], [7.043, 7.523, 4.605], [4.393, 1.48, 5.345], [2.496, 3.032, 6.571], [8.095, 1.014, 2.899], [6.815, 0.402, 10.639], [8.904, 2.826, 7.315], [6.149, 5.112, 4.501], [10.129, 4.683, 8.128], [4.521, 4.047, 6.072], [10.943, 6.691, 9.888], [10.925, 2.354, 9.152], [1.299, 4.956, 8.749], [3.924, 6.431, 5.347], [10.68, 0.371, 10.909], [5.527, 9.628, 5.098], [2.797, 2.5, 1.101], [0.991, 0.899, 5.887], [4.304, 1.255, 10.693], [8.293, 2.488, 0.792], [4.356, 10.709, 7.306], [4.708, 2.256, 8.058], [4.263, 9.326, 10.144], [11.222, 3.387, 5.751], [5.886, 1.6, 1.475], [5.99, 6.091, 6.98], [9.82, 10.41, 3.799], [9.585, 0.503, 6.34], [3.032, 6.018, 0.67], [11.024, 9.054, 11.203], [10.964, 9.474, 6.043], [8.62, 3.451, 9.976], [5.188, 10.47, 0.966], [1.727, 1.184, 10.267], [1.263, 6.881, 4.823], [6.869, 3.464, 2.775], [8.125, 7.156, 9.368], [8.999, 5.289, 5.413], [0.559, 6.751, 1.048], [5.093, 5.469, 2.119], [7.363, 9.762, 3.186], [9.359, 7.312, 0.699], [3.885, 5.413, 8.257], [0.274, 11.171, 8.423], [6.884, 1.093, 6.52]], "P": [[7.0, 7.175, 10.293]], "Si": [[4.017, 6.651, 1.786], [7.64, 10.898, 9.489], [1.541, 5.477, 1.026], [9.618, 9.43, 5.065], [5.186, 5.514, 5.715], [4.954, 6.597, 8.146], [5.63, 4.387, 3.169], [3.7, 2.881, 5.179], [8.346, 1.164, 7.09], [9.627, 3.214, 8.783], [8.58, 10.744, 2.782], [10.806, 7.457, 0.027], [6.937, 9.107, 4.643], [0.266, 0.891, 9.653], [7.312, 2.112, 2.018], [5.514, 0.61, 0.269], [1.207, 2.447, 5.694], [11.247, 5.895, 8.543], [8.483, 6.047, 1.165], [5.145, 9.072, 0.169], [2.774, 7.341, 4.606], [2.926, 2.071, 10.843], [9.926, 10.258, 11.214]]}}, "structure_relaxed_by_dft": {"cubic_cell_side_angstrom": 11.27, "positions_angstrom": {"Al": [[4.937, 9.663, 8.599], [3.725, 3.649, 7.904], [4.205, 9.347, 6.141], [5.143, 1.055, 6.879], [9.776, 4.152, 6.304], [8.41, 6.511, 4.374], [0.02, 7.593, 5.746], [2.6, 3.261, 2.629], [11.165, 11.142, 6.732]], "B": [[8.713, 3.541, 0.079], [1.736, 4.316, 9.856]], "O": [[4.715, 7.913, 1.175], [4.531, 8.157, 7.636], [8.119, 9.599, 5.668], [9.179, 4.685, 0.636], [4.218, 3.519, 3.551], [8.831, 9.96, 10.048], [6.655, 8.554, 10.945], [9.124, 10.431, 1.308], [2.816, 3.408, 9.721], [9.786, 7.78, 4.736], [2.171, 2.663, 4.293], [1.592, 4.629, 2.397], [1.125, 4.468, 11.056], [2.846, 8.806, 5.259], [7.092, 6.186, 0.233], [6.608, 10.058, 8.577], [3.168, 7.157, 3.038], [8.268, 6.036, 2.716], [11.262, 6.818, 7.263], [5.633, 6.755, 9.607], [8.399, 0.787, 8.651], [7.018, 7.519, 4.608], [4.391, 1.473, 5.338], [2.488, 3.024, 6.583], [8.1, 1.012, 2.922], [6.825, 0.394, 10.635], [8.906, 2.813, 7.302], [6.132, 5.122, 4.491], [10.127, 4.674, 8.115], [4.503, 4.053, 6.063], [10.923, 6.693, 9.879], [10.946, 2.342, 9.108], [1.298, 4.961, 8.743], [3.907, 6.438, 5.346], [10.663, 0.384, 10.883], [5.501, 9.622, 5.09], [2.795, 2.502, 1.097], [0.986, 0.898, 5.878], [4.315, 1.25, 10.685], [8.308, 2.487, 0.814], [4.337, 10.706, 7.296], [4.711, 2.257, 8.047], [4.26, 9.324, 10.134], [11.208, 3.396, 5.749], [5.899, 1.6, 1.48], [5.98, 6.093, 6.972], [9.813, 10.382, 3.793], [9.576, 0.485, 6.33], [3.019, 5.998, 0.661], [11.023, 9.055, 11.192], [10.95, 9.455, 6.038], [8.654, 3.429, 9.976], [5.195, 10.455, 0.976], [1.746, 1.161, 10.245], [1.248, 6.868, 4.808], [6.876, 3.459, 2.791], [8.121, 7.146, 9.349], [8.953, 5.273, 5.416], [0.553, 6.739, 1.054], [5.085, 5.45, 2.101], [7.352, 9.751, 3.179], [9.343, 7.32, 0.701], [3.881, 5.402, 8.255], [0.286, 11.131, 8.41], [6.876, 1.101, 6.501]], "P": [[6.999, 7.17, 10.274]], "Si": [[4.009, 6.633, 1.774], [7.634, 10.875, 9.475], [1.527, 5.458, 1.03], [9.595, 9.416, 5.069], [5.169, 5.52, 5.706], [4.939, 6.598, 8.134], [5.628, 4.382, 3.163], [3.702, 2.877, 5.171], [8.339, 1.163, 7.075], [9.637, 3.199, 8.768], [8.576, 10.727, 2.778], [10.794, 7.457, 0.032], [6.913, 9.104, 4.635], [0.282, 0.88, 9.631], [7.324, 2.109, 2.031], [5.523, 0.607, 0.277], [1.205, 2.45, 5.697], [11.232, 5.897, 8.534], [8.468, 6.051, 1.164], [5.146, 9.059, 0.172], [2.759, 7.338, 4.594], [2.934, 2.065, 10.827], [9.918, 10.252, 11.194]]}}, "run_times": ["melt and quench on the learned potential PET-MAD-S 1.6 (with VASP's single points, to correct its pressure), 6 runs (97 to 103 atoms): 7,289 to 11,183 s each on 4 vCPUs (AMD EPYC).", "r²SCAN+rVV10 relaxation in VASP, 6 runs (97 to 103 atoms): 303 to 902 s each on 16 vCPUs (AMD EPYC, Intel Xeon).", "r²SCAN response to a field in VASP, 4 runs (97 to 103 atoms): 1,128 to 1,638 s each on 16 vCPUs (AMD EPYC).", "r²SCAN response to a field in VASP (again, by damped steps, as the Born charges had missed their sum rule), with no result: 2,712 s on 16 vCPUs (AMD EPYC).", "r²SCAN+rVV10 force constants in VASP, 4 runs (97 to 103 atoms): 414 to 672 s each on 16 vCPUs (AMD EPYC, Intel Xeon).", "r²SCAN+rVV10 elastic constants in VASP, 5 runs (98 to 103 atoms): 792 to 1,443 s each on 16 vCPUs (AMD EPYC, Intel Xeon).", "HSE06 levels in VASP, 4 runs (97 to 103 atoms): 130 to 241 s each on 16 vCPUs (AMD EPYC).", "r²SCAN optical spectrum in VASP, 4 runs (97 to 103 atoms): 548 to 636 s each on 16 vCPUs (AMD EPYC, Intel Xeon).", "r²SCAN response to a field in VASP (again, by damped steps, as the Born charges had missed their sum rule), 3 runs (97 to 103 atoms): 1,663 to 2,708 s each on 16 vCPUs (AMD EPYC).", "r²SCAN+rVV10 elastic constants in VASP, with no result: 1,209 s on 16 vCPUs (AMD EPYC)."]}